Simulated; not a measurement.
{"formula": "Mn2FeF6", "space_group": "P4_2/mnm", "property": "lattice thermal conductivity", "of": {"temperature_K": 300}, "method": {"name": "the phonons' Boltzmann equation with three-phonon, four-phonon and isotope scattering but none by spins, and wave-like tunnelling between branches, on forces from r²SCAN+U", "program": "The DFT code, phono3py 4.13 and FourPhonon 1.3, with our own scripts for the force constants", "known_error": "In our test of r²SCAN near 300 K on 44 crystals that are bonded in three dimensions, it lay typically 13% above single crystals' measured values and 50% above polycrystals', and one in ten was off by a factor of 2. None of those was a metal or a magnet, or held hydrogen."}, "notes": ["The crystal is taken as perfectly ordered, and any mixing of its elements on one kind of site, as in a solid solution, would usually lower the conductivity, and greatly if their masses differ widely.", "The conductivity is a mean over directions, for the perfect lattice as it is at 0 K, whether or not that survives to this temperature.", "The force constants were fitted to the forces in 66 randomly displaced supercells, with Born charges found by perturbation theory with PBEsol+U, on the crystal as relaxed in that, with a U of 3.5 eV on Fe and 3.9 eV on Mn.", "The forces are those of the antiferromagnetic state that was calculated, at 0 K. Heat that the spins carry is left out, and so is their scattering of phonons. That scattering would lower the lattice's part, above all where the spins are disordered. In our test at 300 K, MnF₂, MnO and MnTe, and NiO and Fe₂O₃ with a U, came out at 0.7 to 1.4 times their measured conductivities, but Cr₂O₃ at 3.4 times.", "The strongest bonds set the cubic forces' share, which says little of a loosely held atom.", "The carriers' medians are weighted by the heat that each mode carries, and that of the free path needn't be the product of the other two. These medians follow whichever modes still carry the heat, so more scattering can raise them.", "Branches are counted from the lowest at each wavevector.", "The phonons' mesh has 405 wavevectors, and a listed mode's share of the heat is that of all its equivalent wavevectors together. The modes nearest Γ also stand for the longer waves that the mesh misses, so their shares, and those of the lowest frequencies, depend on the mesh. The four-phonon rates are sampled at random, so the lifetime and share of a mode that is scattered mostly that way can be far off.", "Tunnelling between branches is in the conductivity, and is left out of the shares of the heat and of the medians.", "An element's sites are numbered in the order in which the structure lists them.", "The heat capacity and the diffusivity too are the vibrations' alone.", "Wavevectors q are in the reciprocal axes of the conventional cell.", "The remaining notes are on the crystal's structure and ground state.", "In our tests on five chlorides and bromides, the gap in r²SCAN with a U was up to 1.5 eV too narrow. We have tested no fluoride, whose gap may be several eV too narrow.", "r²SCAN+U can choose the wrong magnetic order, or give one to a crystal that really has none."], "structure": {"cell": {"a": 4.828, "c": 9.951}, "sites": [["Mn", "4e", 0, 0, 0.3331], ["Fe", "2a", 0, 0, 0], ["F", "4f", 0.2975, 0.2975, 0], ["F", "8j", 0.3058, 0.3058, 0.3345]], "relaxed_in": "r²SCAN+U (U = 1.7 eV on Mn and 2.5 eV on Fe)", "starting_structure": "a calculated one from the Alexandria database"}, "values": {"conductivity_W_per_m_K": 5.8, "conductivity_by_axis_W_per_m_K": {"a": 5.3, "b": 5.3, "c": 6.9}, "isotopically_pure_conductivity_W_per_m_K": 5.8, "conductivity_in_100_nm_grains_W_per_m_K": 4.8, "conductivity_by_axis_within_one_100_nm_grain_W_per_m_K": {"a": 4.3, "b": 4.3, "c": 5.7}, "frequency_below_which_heat_is_carried_in_100_nm_grains_cm-1": {"50%": 88, "90%": 199}, "percent_of_heat_by_the_lowest_three_branches_in_100_nm_grains": 43, "lattice_thermal_diffusivity_mm2_per_s": 2.1, "isochoric_heat_capacity_MJ_per_m3_K": 2.82, "heat_carriers": {"median_free_path_nm": 14, "median_speed_km_per_s": 2.7, "median_lifetime_ps": 3.9, "percent_of_heat_capacity_that_carries_half_the_heat": 2.3}, "frequency_below_which_heat_is_carried_cm-1": {"50%": 78, "90%": 187}, "percent_of_heat_by_frequency_cm-1": {"0 to 25": 6, "25 to 50": 25, "50 to 75": 18, "75 to 100": 17, "100 to 125": 9, "125 to 150": 7, "150 to 175": 5, "175 to 200": 5, "200 to 225": 1, "225 to 250": 2, "over 250": 5}, "percent_of_heat_by_branch": {"1": 24, "2": 16, "3": 11, "4": 4, "5": 4, "6": 2, "7 to 54": 38}, "modes_that_carry_the_most_heat": [{"branch": 1, "at": "q = (1/9, 0, 1/5)", "equivalent_wavevectors": 8, "frequency_cm-1": 26, "speed_km_per_s": 2.6, "lifetime_ps": 45, "percent_of_heat": 3.2}, {"branch": 3, "at": "q = (0, 0, 1/5)", "equivalent_wavevectors": 2, "frequency_cm-1": 43, "speed_km_per_s": 6.4, "lifetime_ps": 26, "percent_of_heat": 3.0}, {"branch": 3, "at": "q = (1/9, 0, 0)", "equivalent_wavevectors": 4, "frequency_cm-1": 40, "speed_km_per_s": 5.1, "lifetime_ps": 15, "percent_of_heat": 2.6}, {"branch": 1, "at": "q = (2/9, 1/9, 0)", "equivalent_wavevectors": 8, "frequency_cm-1": 43, "speed_km_per_s": 5.1, "lifetime_ps": 9.8, "percent_of_heat": 2.1}, {"branch": 2, "at": "q = (1/9, 0, 1/5)", "equivalent_wavevectors": 8, "frequency_cm-1": 37, "speed_km_per_s": 3.7, "lifetime_ps": 14, "percent_of_heat": 2.1}, {"branch": 2, "at": "q = (1/9, 0, 0)", "equivalent_wavevectors": 4, "frequency_cm-1": 33, "speed_km_per_s": 4.2, "lifetime_ps": 18, "percent_of_heat": 2.1}, {"branch": 1, "at": "q = (1/9, 0, 0)", "equivalent_wavevectors": 4, "frequency_cm-1": 21, "speed_km_per_s": 2.7, "lifetime_ps": 41, "percent_of_heat": 2.0}, {"branch": 2, "at": "q = (1/9, 1/9, 1/5)", "equivalent_wavevectors": 8, "frequency_cm-1": 41, "speed_km_per_s": 3.3, "lifetime_ps": 17, "percent_of_heat": 1.8}], "heat_capacity_weighted_anharmonic_linewidth_percent_of_frequency": 3.5, "cubic_forces_at_classical_thermal_displacements_percent_of_harmonic": 24, "four_phonon_percent_of_heat_carrying_phonons_scattering": 16, "tunnelling_percent_of_conductivity": 13}, "ground_state": {"method": "r²SCAN+U", "program": "dft", "energy_above_hull_meV_per_atom": 2, "magnetic_order": "antiferromagnetic"}, "notes_on_the_results": {"notes": ["The conductivity would be 19% higher without four-phonon scattering, and unchanged in the relaxation-time approximation.", "Our own correction for the longest sound waves, which phono3py's mesh samples poorly, gives 8% of the conductivity.", "The grains' walls are taken to scatter every phonon. The conductivity in grains includes 0.74 W/(m K) of tunnelling, which was calculated again with the walls' scattering added to the modes' widths. The values by axis within one grain include tunnelling.", "Tunnelling isn't calculated again for the mean values without four-phonon scattering and with one isotope of each element, but is held at 0.74 W/(m K).", "By the fitted force constants, the lowest optical mode at Γ is 51 cm⁻¹, moving the atoms mostly perpendicular to c, with 100% of its kinetic energy on F (71% on F2 and 29% on F1); and the lowest mode of the waves that double the cell, at Z, is 45 cm⁻¹, moving the atoms mostly perpendicular to c, with 45% of its kinetic energy on Mn, 36% on F (24% on F2 and 12% on F1) and 20% on Fe. A mode can be low because its atoms are heavy, so these shares needn't show which atom is held most loosely.", "A separate calculation of its harmonic spectrum, by frozen waves, found no imaginary mode at its own wavevectors."]}, "run_times": {"this_property": ["Drawing of randomly displaced supercells: 2 s on 4 vCPUs (AMD EPYC).", "r²SCAN+U single point, 70 runs (spin-polarised): from 32 s (54 atoms, 6 k-points) to 5.6 min (90 atoms, 2×2×2 k-mesh) on 16 vCPUs, summing to 93 min.", "PBEsol+U single point, 5 runs (18 atoms, spin-polarised): from 8 s (32 k-points, light settings) to 30 s (192 k-points) on 4 vCPUs (AMD EPYC), summing to 80 s.", "PBEsol+U search for the lowest filling of the orbitals, 2 runs (18 atoms, 18 k-points, spin-polarised, light settings): 12 to 30 s each on 4 vCPUs (AMD EPYC).", "PBEsol+U relaxation (18 atoms, 75 k-points, spin-polarised, 5 steps): 12 s on 16 vCPUs (AMD EPYC).", "PBEsol+U single point with band energies, 2 runs (18 atoms, 192 k-points, spin-polarised): 11 s (bands at 9 k-points) and 16 s (bands at 66 k-points) on 16 vCPUs (AMD EPYC).", "PBEsol+U DFPT permittivity and Born charges with their ground state (18 atoms, 64 k-points, further k-points of its own for the field's response, spin-polarised): 2.0 min on 16 vCPUs (AMD EPYC).", "phono3py and FourPhonon, phonon Boltzmann transport with three-phonon scattering and randomly sampled four-phonon processes, after a fit of force constants to given forces (18 atoms, 405 three-phonon q-points): 2.8 min on 16 vCPUs (Intel Xeon).", "Together these used 26 vCPU-hours."]}}